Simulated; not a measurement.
{"title": "Electromigration barriers: the Si adatom on IrSi(011)", "crystal": {"formula": "IrSi", "structure": "MnP type", "space group": "Pnma (62)", "r²SCAN conventional cell's edges in Å, and its angles": [5.542, 3.253, 6.27, 90.0, 90.0, 90.0]}, "face": "An ideal cut, bare and relaxed, with no search for a reconstruction or segregation. It has Si outermost. Of this plane's 4 ideal cuts it's the lowest in r²SCAN, at the exact composition. Of the 5 densest lattice planes that were compared, this has the lowest r²SCAN surface energy, as the mean of a cut's two sides. Those cuts are all between whole layers. A face with only part of its top layer wasn't among them, and can be lower.", "method": "Plane-wave PAW DFT, in a periodic slab of 104 atoms, 8.4 Å thick, with its lowest layers held, about 15 Å of vacuum and a dipole correction, at the perfect crystal's lattice at 0 K, with no spin–orbit coupling or zero-point energy. The learned potential PET-MAD proposed the starting structures, and gives none of the values. Structures and vibrations are r²SCAN's, without spin, with 0.25 eV of Gaussian smearing and k-points about 0.24 Å⁻¹ apart. Energies are single points on an interpolated mesh that is twice as fine, extrapolated from 0.15 eV of smearing to none, each with a search for lower electronic and magnetic states at 0.24 Å⁻¹. PBEsol and RPBE take those structures, scaled to their own volumes of the crystal. The smooth cutoff's middle is 570 eV in r²SCAN and 360 eV in the others.", "lab_check": "This method missed its lab check. The main method differed from 11 measured barriers of a metal's own adatom, on faces of Al, Cu, Ir, Rh and W, by 22% on average (9 too high), and gave no value for 1 more. Our limit for passing is 20%. Vacancies, formation energies and compounds' faces are unchecked.", "our_tests": "In r²SCAN, on pure metals, larger slabs moved 47 defects' easiest barriers on average by 5% of their mean size (0.29 eV at most, and 8 by over 10%), their formation energies by 10% (0.22 eV, and 22), and 39 activation energies by 4% (0.28 eV, and 7). Denser k-points moved barriers and activation energies by under 1% on average, and δD's prefactor by up to twofold. Compounds' faces weren't tested so. A search can miss a lower form or route. ", "about": "As this defect travels it carries 1 Si atom with it. A migration barrier is the highest saddle of the lowest route found on which the defect advances without end, over the lowest form that has the same atoms, which needn't lie on that route. How much it carries depends on its number too, so the activation energy adds its formation energy, with atoms taken from or given to the bulk. That is an effective energy at 300 °C, with the chemical potentials that the bulk's single defects set at the exact composition. δD is its number per area in equilibrium, with its vibrations' entropy, times its diffusion coefficient and an atom's volume, on a terrace with no steps or thermal expansion. Neither δD nor the activation energy is given where it forms for under 0.15 eV in this slab, since a face with so cheap a defect wouldn't stay as it was cut. Rates are from classical harmonic transition-state theory, with the forms in equilibrium with each other, and are poor for barriers under about 0.15 eV. All methods use r²SCAN's vibrations of all the free atoms, in which any mode under 0.4 THz counts as that, but for a saddle's unstable one. Diffusion is that of a walk on the listed hops. A hop with no prefactor of its own takes that of r²SCAN's limiting one, and a form with no vibrations of its own takes the entropy of r²SCAN's lowest. The walk's count of parallel paths can be threefold off. The temperatures stand for a working chip, an accelerated test and the hottest step in making its wiring, at zero pressure. The current's force isn't calculated here. Lengths are in Å, volumes in Å³, charges in e and moments in μB. Bader charges are rough, and are left out where the program found their basins unstable.", "search": {"about": "The potential tried the extra atom's hops, alone and in exchange with a neighbour. The defect could have at most two further misplaced atoms or empty sites, within about 5 Å, and no deeper than 1.6 Å. It sought no saddle over 7 eV. r²SCAN screened the likely hops by single points, and refined the lowest routes by climbing-image elastic bands.", "on the potential": {"forms": 9, "elastic bands": 42}, "in r²SCAN": {"single points": 13, "relaxations": 2, "elastic bands": 3}}, "supercell": [[11.0834, -7.0635, 0.0], [11.0834, 7.0635, 0.0], [0.0, 0.0, 24.0]], "top layers of the clean face, in r²SCAN": {"Si": {"mean Bader charge": 1.21}, "Ir": {"mean Bader charge": -1.36}}, "forms, with energies over each method's lowest": [{"form": 1, "energy, eV": {"r²SCAN": 0.0, "PBEsol": 0.0, "RPBE": 0.0}, "in r²SCAN": {"parts": [{"part": "Si adatom", "height over the top": 0.84, "straight beneath": "Si, 2.5 down", "neighbours": {"Ir": "1 at 2.45, 1 at 2.49, 1 at 2.59, 1 at 2.94", "Si": "1 at 2.49, 1 at 2.51"}, "Bader charge": 0.63}], "structure": {"elements, in order": "Si24Ir16Si33Ir32", "positions": [[12.0891, -1.6901, 6.5], [12.8485, -5.2219, 6.5], [15.6194, -0.2375, 7.5789], [14.86, -3.7693, 7.5789], [12.0891, -0.1916, 9.3878], [12.8485, -3.7234, 9.3878], [17.6308, -1.6901, 6.5], [7.3068, 1.8417, 6.5], [21.161, -0.2375, 7.5789], [9.3183, 3.2942, 7.5789], [17.6308, -0.1916, 9.3878], [7.3068, 3.3402, 9.3878], [12.0891, 5.3734, 6.5], [12.8485, 1.8417, 6.5], [4.536, -0.2375, 7.5789], [14.86, 3.2942, 7.5789], [1.0057, -0.1916, 9.3878], [12.8485, 3.3402, 9.3878], [6.5474, -1.6901, 6.5], [18.3902, 1.8417, 6.5], [10.0777, -0.2375, 7.5789], [9.3183, -3.7693, 7.5789], [6.5474, -0.1916, 9.3878], [7.3068, -3.7234, 9.3878], [13.8466, -1.7315, 8.3542], [11.091, -5.2633, 8.3542], [11.0758, -2.2293, 8.6125], [2.7785, 1.3024, 8.6125], [19.3883, -1.7315, 8.3542], [5.5493, 1.8002, 8.3542], [16.6175, -2.2293, 8.6125], [8.3202, 1.3024, 8.6125], [2.7632, -1.7315, 8.3542], [11.091, 1.8002, 8.3542], [11.0758, 4.8342, 8.6125], [13.8619, 1.3024, 8.6125], [8.3049, -1.7315, 8.3542], [16.6327, 1.8002, 8.3542], [5.5341, -2.2293, 8.6125], [19.4036, 1.3024, 8.6125], [4.514, 1.2785, 10.5021], [14.8654, -2.2122, 10.518], [12.0801, -5.7284, 12.2953], [12.8404, -2.201, 12.3371], [15.5869, -4.042, 13.2641], [14.9222, -0.5914, 13.5063], [12.026, -4.0648, 14.9423], [12.856, -0.5324, 14.9645], [10.0756, 1.3033, 10.5303], [9.3196, 4.8378, 10.5291], [6.5754, 1.3653, 12.3038], [18.3658, -2.1931, 12.3362], [10.015, 2.9664, 13.469], [20.4584, -0.5529, 13.4586], [6.6225, 2.9969, 15.0155], [18.4112, -0.5251, 14.9431], [15.6108, 1.2982, 10.5376], [3.7869, -2.2265, 10.5297], [12.0968, 1.3483, 12.3099], [12.8343, 4.8778, 12.3064], [15.5718, 2.9695, 13.4647], [3.807, -0.5442, 13.4584], [12.0872, 2.9877, 14.9087], [1.7674, -0.5642, 14.9718], [10.0642, -5.7624, 10.5222], [9.3317, -2.2165, 10.529], [17.6588, 1.3501, 12.3104], [7.2977, -2.1789, 12.3134], [10.0253, -4.0871, 13.4462], [9.3765, -0.5705, 13.469], [6.5441, -4.0662, 14.9187], [7.305, -0.5403, 14.9314], [4.2565, 2.8277, 15.7572], [13.8804, -0.2171, 11.3307], [11.0756, -3.7404, 11.2667], [11.1073, -0.6859, 11.4852], [13.8386, -4.2401, 11.5125], [2.7656, 1.4902, 14.3407], [11.1847, -2.0354, 14.1639], [11.0886, -6.1082, 14.3806], [13.9078, -2.6182, 14.5284], [19.4108, -0.2038, 11.277], [5.5275, 3.312, 11.1678], [16.647, -0.6918, 11.5196], [8.2937, 2.8603, 11.4822], [8.2317, 1.4752, 14.1573], [16.6687, -2.0637, 14.2804], [5.4803, 0.9959, 14.3977], [8.343, 4.4995, 14.3955], [2.7826, -0.2089, 11.2752], [11.0661, 3.329, 11.283], [11.0959, 6.3751, 11.4765], [13.843, 2.85, 11.4846], [13.7966, 1.47, 14.1447], [11.1437, 5.0227, 14.1526], [11.0536, 0.9503, 14.371], [13.8851, 4.4812, 14.3647], [8.332, -0.1962, 11.2869], [16.6151, 3.3302, 11.2741], [5.5558, -0.6529, 11.5114], [8.3042, -4.2077, 11.4808], [19.3511, 1.4961, 14.1638], [5.6038, -2.0255, 14.1584], [16.6088, 0.9542, 14.3636], [8.3495, -2.5779, 14.3744]]}}}, {"form": 2, "energy, eV": {"r²SCAN": 0.77}, "in r²SCAN": {"parts": [{"part": "Si adatom", "height over the top": 1.45, "straight beneath": "no atom", "neighbours": {"Si": "1 at 2.30, 1 at 2.31", "Ir": "1 at 2.54, 1 at 2.71"}}]}}], "hops, with energies likewise": [{"hop": 1, "from form": 1, "to form": 1, "moves": ["Si goes 3.54 Å"], "saddle, eV": {"r²SCAN": 0.49, "PBEsol": 0.54, "RPBE": 0.43}, "r²SCAN Vineyard prefactor from form 1, THz": 1.3}, {"hop": 2, "from form": 1, "to form": 2, "moves": ["Si goes 3.09 Å"], "saddle, eV": {"r²SCAN": 1.22, "PBEsol": 1.25, "RPBE": 1.09}}, {"hop": 3, "from form": 2, "to form": 1, "moves": ["Si goes 3.45 Å"], "saddle, eV": {"r²SCAN": 1.44, "PBEsol": 1.47, "RPBE": 1.29}, "r²SCAN Vineyard prefactor from form 1, THz": 1.5}], "directions": {"along [100]": {"the hops in one period of r²SCAN's route, each in some orientation and sense": [3, 2], "limiting hop": {"r²SCAN": 3, "PBEsol": 3, "RPBE": 3}, "migration barrier, eV": {"r²SCAN": 1.44, "PBEsol": 1.47, "RPBE": 1.29, "spread": "0.18 eV, or 13% of their mean size"}, "activation energy, with its formation, eV": {"r²SCAN": 2.3, "PBEsol": 2.18, "RPBE": 2.1, "spread": "0.19 eV, or 9% of their mean size"}, "rates": {"r²SCAN unstable mode, i THz": 3.1, "r²SCAN Vineyard prefactor from form 1, in the fixed cell, THz": 1.5, "log10 of the passages over one such saddle each way, per second, over the number of defects in the lowest form": {"100 °C": {"r²SCAN": -7.3, "PBEsol": -7.7, "RPBE": -5.3, "spread": 2.4}, "300 °C": {"r²SCAN": -0.5, "PBEsol": -0.7, "RPBE": 0.8, "spread": 1.5}, "400 °C": {"r²SCAN": 1.4, "PBEsol": 1.2, "RPBE": 2.5, "spread": 1.3}}}, "log10 of the defect's own diffusion coefficient at 300 °C, in cm²/s": {"r²SCAN": -15.0, "PBEsol": -15.3, "RPBE": -13.7}, "log10 of δD, in cm³/s": {"100 °C": {"r²SCAN": -40.7, "PBEsol": -39.2, "RPBE": -38.1, "spread": 2.6}, "300 °C": {"r²SCAN": -29.9, "PBEsol": -28.9, "RPBE": -28.2, "spread": 1.7}, "400 °C": {"r²SCAN": -26.9, "PBEsol": -26.1, "RPBE": -25.5, "spread": 1.4}}, "limiting saddle, in r²SCAN": {"moving atoms": [{"element": "Si", "off the straight line": 0.73, "neighbours": {"Ir": "1 at 2.30", "Si": "1 at 2.34, 1 at 3.15"}, "Bader charge": 0.7}], "structure": {"elements, in order": "Si24Ir16Si33Ir32", "positions": [[12.0891, -1.6901, 6.5], [12.8485, -5.2219, 6.5], [15.6194, -0.2375, 7.5789], [14.86, -3.7693, 7.5789], [12.0891, -0.1916, 9.3878], [12.8485, -3.7234, 9.3878], [17.6308, -1.6901, 6.5], [7.3068, 1.8417, 6.5], [21.161, -0.2375, 7.5789], [9.3183, 3.2942, 7.5789], [17.6308, -0.1916, 9.3878], [7.3068, 3.3402, 9.3878], [12.0891, 5.3734, 6.5], [12.8485, 1.8417, 6.5], [4.536, -0.2375, 7.5789], [14.86, 3.2942, 7.5789], [1.0057, -0.1916, 9.3878], [12.8485, 3.3402, 9.3878], [6.5474, -1.6901, 6.5], [18.3902, 1.8417, 6.5], [10.0777, -0.2375, 7.5789], [9.3183, -3.7693, 7.5789], [6.5474, -0.1916, 9.3878], [7.3068, -3.7234, 9.3878], [13.8466, -1.7315, 8.3542], [11.091, -5.2633, 8.3542], [11.0758, -2.2293, 8.6125], [2.7785, 1.3024, 8.6125], [19.3883, -1.7315, 8.3542], [5.5493, 1.8002, 8.3542], [16.6175, -2.2293, 8.6125], [8.3202, 1.3024, 8.6125], [2.7632, -1.7315, 8.3542], [11.091, 1.8002, 8.3542], [11.0758, 4.8342, 8.6125], [13.8619, 1.3024, 8.6125], [8.3049, -1.7315, 8.3542], [16.6327, 1.8002, 8.3542], [5.5341, -2.2293, 8.6125], [19.4036, 1.3024, 8.6125], [4.5194, 1.2767, 10.5166], [14.8772, -2.2442, 10.5153], [12.0898, -5.7385, 12.3051], [12.8053, -2.1681, 12.2676], [15.6211, -4.2106, 13.4013], [14.8687, -0.6386, 13.4503], [12.0758, -4.1449, 14.9746], [12.7912, -0.5317, 15.11], [10.0634, 1.2903, 10.5189], [9.324, 4.8193, 10.5255], [6.5694, 1.3115, 12.2834], [18.3668, -2.2175, 12.3171], [10.0183, 2.923, 13.4459], [20.4498, -0.6213, 13.4629], [6.5543, 2.9155, 14.9255], [18.3818, -0.5977, 14.9131], [15.6146, 1.283, 10.521], [3.7845, -2.2438, 10.5252], [12.1138, 1.3287, 12.286], [12.8279, 4.8514, 12.3057], [15.5609, 2.9087, 13.4564], [3.8318, -0.6443, 13.4622], [12.0725, 2.9169, 14.905], [1.7673, -0.6068, 14.9215], [10.0665, -5.7763, 10.5263], [9.3222, -2.2521, 10.5231], [17.6399, 1.3164, 12.2963], [7.2915, -2.2159, 12.3023], [10.0314, -4.1559, 13.4714], [9.3773, -0.6478, 13.4507], [6.5348, -4.1456, 14.918], [7.3241, -0.606, 14.9146], [2.8216, 4.9933, 16.4828], [13.8576, -0.2184, 11.2472], [11.0663, -3.7526, 11.2892], [11.0794, -0.6914, 11.4695], [13.8456, -4.1951, 11.5197], [2.7002, 1.3956, 14.0952], [11.2045, -2.1102, 14.1122], [11.0456, -6.1682, 14.3675], [13.952, -2.7658, 14.2906], [19.4051, -0.229, 11.2795], [5.5362, 3.2922, 11.2429], [16.6301, -0.7185, 11.4748], [8.303, 2.8281, 11.4698], [8.2498, 1.4226, 14.1092], [16.6787, -2.114, 14.1761], [5.5195, 0.8792, 14.3422], [8.3393, 4.4278, 14.3717], [2.7784, -0.2188, 11.2833], [11.0711, 3.3117, 11.2642], [11.0932, 6.3624, 11.4784], [13.8444, 2.8318, 11.4706], [13.7847, 1.4221, 14.1228], [11.1411, 4.9626, 14.1476], [11.0363, 0.8872, 14.3075], [13.8766, 4.4159, 14.3606], [8.3167, -0.2302, 11.2688], [16.6116, 3.3012, 11.2731], [5.5464, -0.7131, 11.475], [8.2991, -4.2387, 11.476], [19.3234, 1.4293, 14.1372], [5.6116, -2.1109, 14.1427], [16.5788, 0.8852, 14.341], [8.3505, -2.6447, 14.3573]]}}}, "across [100]": {"the hops in one period of r²SCAN's route, each in some orientation and sense": [1, 1], "limiting hop": {"r²SCAN": 1, "PBEsol": 1, "RPBE": 1}, "migration barrier, eV": {"r²SCAN": 0.49, "PBEsol": 0.54, "RPBE": 0.43, "spread": "0.11 eV, or 22% of their mean size"}, "activation energy, with its formation, eV": {"r²SCAN": 1.34, "PBEsol": 1.25, "RPBE": 1.24, "spread": "0.10 eV, or 8% of their mean size"}, "rates": {"r²SCAN unstable mode, i THz": 2.3, "r²SCAN Vineyard prefactor from form 1, in the fixed cell, THz": 1.3, "log10 of the passages over one such saddle each way, per second, over the number of defects in the lowest form": {"100 °C": {"r²SCAN": 5.5, "PBEsol": 4.8, "RPBE": 6.2, "spread": 1.4}, "300 °C": {"r²SCAN": 7.8, "PBEsol": 7.3, "RPBE": 8.3, "spread": 1.0}, "400 °C": {"r²SCAN": 8.4, "PBEsol": 8.0, "RPBE": 8.8, "spread": 0.8}}}, "log10 of the defect's own diffusion coefficient at 300 °C, in cm²/s": {"r²SCAN": -7.1, "PBEsol": -7.6, "RPBE": -6.6}, "log10 of δD, in cm³/s": {"100 °C": {"r²SCAN": -28.3, "PBEsol": -27.1, "RPBE": -27.0, "spread": 1.3}, "300 °C": {"r²SCAN": -22.0, "PBEsol": -21.3, "RPBE": -21.1, "spread": 0.9}, "400 °C": {"r²SCAN": -20.2, "PBEsol": -19.6, "RPBE": -19.5, "spread": 0.7}}, "limiting saddle, in r²SCAN": {"moving atoms": [{"element": "Si", "off the straight line": 0.52, "neighbours": {"Ir": "2 at 2.32", "Si": "1 at 2.80, 1 at 3.06"}, "Bader charge": 1.0}], "structure": {"elements, in order": "Si24Ir16Si33Ir32", "positions": [[12.0891, -1.6901, 6.5], [12.8485, -5.2219, 6.5], [15.6194, -0.2375, 7.5789], [14.86, -3.7693, 7.5789], [12.0891, -0.1916, 9.3878], [12.8485, -3.7234, 9.3878], [17.6308, -1.6901, 6.5], [7.3068, 1.8417, 6.5], [21.161, -0.2375, 7.5789], [9.3183, 3.2942, 7.5789], [17.6308, -0.1916, 9.3878], [7.3068, 3.3402, 9.3878], [12.0891, 5.3734, 6.5], [12.8485, 1.8417, 6.5], [4.536, -0.2375, 7.5789], [14.86, 3.2942, 7.5789], [1.0057, -0.1916, 9.3878], [12.8485, 3.3402, 9.3878], [6.5474, -1.6901, 6.5], [18.3902, 1.8417, 6.5], [10.0777, -0.2375, 7.5789], [9.3183, -3.7693, 7.5789], [6.5474, -0.1916, 9.3878], [7.3068, -3.7234, 9.3878], [13.8466, -1.7315, 8.3542], [11.091, -5.2633, 8.3542], [11.0758, -2.2293, 8.6125], [2.7785, 1.3024, 8.6125], [19.3883, -1.7315, 8.3542], [5.5493, 1.8002, 8.3542], [16.6175, -2.2293, 8.6125], [8.3202, 1.3024, 8.6125], [2.7632, -1.7315, 8.3542], [11.091, 1.8002, 8.3542], [11.0758, 4.8342, 8.6125], [13.8619, 1.3024, 8.6125], [8.3049, -1.7315, 8.3542], [16.6327, 1.8002, 8.3542], [5.5341, -2.2293, 8.6125], [19.4036, 1.3024, 8.6125], [4.5246, 1.3005, 10.5202], [14.8752, -2.2235, 10.5247], [12.1114, -5.7314, 12.326], [12.8324, -2.1848, 12.2973], [15.5588, -4.1051, 13.4162], [14.9097, -0.5939, 13.4746], [12.047, -4.122, 14.9537], [12.8254, -0.5427, 14.9417], [10.0749, 1.2982, 10.522], [9.3381, 4.8295, 10.5151], [6.566, 1.3487, 12.297], [18.4096, -2.1962, 12.2549], [10.0032, 2.9544, 13.4602], [20.4312, -0.5708, 13.4396], [6.5679, 2.9136, 14.9597], [18.417, -0.5373, 14.9544], [15.616, 1.2995, 10.5363], [3.7891, -2.2335, 10.5273], [12.0973, 1.3426, 12.3085], [12.832, 4.8748, 12.2935], [15.5629, 2.9416, 13.4626], [3.8034, -0.5806, 13.452], [12.0688, 2.9741, 14.9094], [1.76, -0.5764, 14.9289], [10.0762, -5.7593, 10.5231], [9.33, -2.2295, 10.5285], [17.662, 1.3392, 12.3095], [7.296, -2.1909, 12.3003], [10.0237, -4.1249, 13.4602], [9.3763, -0.5974, 13.4641], [6.5318, -4.0902, 14.9192], [7.3067, -0.5725, 14.9134], [4.3967, 4.1397, 16.2354], [13.8806, -0.2184, 11.2997], [11.0689, -3.7455, 11.2869], [11.1011, -0.6808, 11.4771], [13.8363, -4.2095, 11.5068], [2.7103, 1.4643, 14.1922], [11.1871, -2.0758, 14.1156], [11.0469, -6.1456, 14.3825], [13.8773, -2.6327, 14.5751], [19.4134, -0.2077, 11.2441], [5.5209, 3.3273, 11.2658], [16.6482, -0.7077, 11.5239], [8.2997, 2.8334, 11.4659], [8.2499, 1.4543, 14.1416], [16.6107, -2.0683, 14.4017], [5.5017, 0.9274, 14.348], [8.2812, 4.4768, 14.3503], [2.7842, -0.2113, 11.2554], [11.068, 3.3224, 11.2785], [11.0982, 6.3844, 11.4802], [13.8411, 2.8424, 11.4805], [13.7851, 1.4572, 14.1472], [11.1193, 5.0009, 14.1265], [11.0456, 0.9335, 14.3654], [13.8669, 4.458, 14.3514], [8.3289, -0.2066, 11.2826], [16.613, 3.3252, 11.2792], [5.553, -0.671, 11.4924], [8.3016, -4.2258, 11.4785], [19.3383, 1.478, 14.184], [5.5977, -2.0658, 14.1347], [16.599, 0.926, 14.3528], [8.3448, -2.6037, 14.3565]]}}}}, "for reference, copper's adatom on (111), calculated alike": {"migration barrier, eV": {"r²SCAN": 0.05, "PBEsol": 0.05, "RPBE": 0.05}, "activation energy, with its formation, eV": {"r²SCAN": 0.94, "PBEsol": 0.99, "RPBE": 0.75}}, "doubts": ["Some of these results are doubtful; see the notes after them."], "notes_on_the_results": {"doubts": ["The crystal distorts easily: one vacancy or antisite can shift half of the bulk cell's atoms by about 0.05 Å or more, so its defects' energies and entropies may depend on the cell more than most crystals' do."]}, "run_times": ["r²SCAN relaxation of the crystal, and its stresses in each functional, in the DFT code (8 atoms): 102 s on 16 vCPUs (AMD EPYC).", "r²SCAN relaxation of the clean face in the DFT code (26 atoms): 48 s on 16 vCPUs (AMD EPYC).", "r²SCAN relaxation (104 atoms): 92 s on 16 vCPUs (AMD EPYC).", "r²SCAN single point, with a search for lower electronic states, in the DFT code, in which at least one calculation stopped for want of memory (104 atoms): 1,211 s on 16 vCPUs (AMD EPYC).", "r²SCAN single point, with a search for lower electronic states, in the DFT code (104 atoms): 594 s on 32 vCPUs (AMD EPYC).", "PBEsol single point, with a search for lower electronic states, in the DFT code, 6 runs (104 to 105 atoms): 14 to 20 s each on one H200.", "RPBE single point, with a search for lower electronic states, in the DFT code, 4 runs (104 to 105 atoms): 20 to 28 s each on one H200.", "r²SCAN vibrations in the DFT code, 4 runs (104 to 105 atoms): 111 to 800 s each on one H200.", "search for forms and paths on a learned potential (105 atoms): 423 s on 16 vCPUs (Intel Xeon).", "r²SCAN single points on proposed structures in the DFT code, 3 runs (105 atoms): 8 to 16 s each on one H200.", "r²SCAN relaxation, 2 runs (105 atoms): 14 to 17 s each on one H200.", "r²SCAN climbing-image elastic band in the DFT code, 3 runs (105 atoms): 41 to 43 s each on one H200.", "r²SCAN single point, with a search for lower electronic states, in the DFT code, 4 runs (105 atoms): 44 to 64 s each on one H200.", "r²SCAN single point, with a search for lower electronic states, in the DFT code (105 atoms): 48 s on one H100.", "RPBE single point, with a search for lower electronic states, in the DFT code, 2 runs (105 atoms): 20 to 22 s each on one H100."]}